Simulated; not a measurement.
{"formula": "Ga2Se2S", "space_group": "Cc", "property": "dielectric response", "method": {"name": "r²SCAN perturbation theory, at 0 K", "program": "dft", "known_error": "In our tests against measurements, in r²SCAN, electronic permittivities of main-group and closed-shell compounds were typically 4% too high (65 crystals), and static ones under 20 were 4% off (85, mostly measured at room temperature)."}, "notes": ["The indices and the reflectance, at normal incidence, hold well below the gap and above the vibrations, and the polarisability is by Clausius and Mossotti's relation. A single permittivity is a mean over directions, and the single index and the reflectance follow from the mean electronic permittivity. The principal indices are listed lowest first, and the birefringence is their spread.", "Tensors have x along a and y in the plane of a and b, and a Born tensor is that of the atom at its site's listed position, with a row for each direction of the field. An element's sites are numbered in the structure's order.", "The listed frequencies are harmonic, at Γ and transverse, with each degenerate set given once. Stability away from Γ wasn't calculated.", "The static permittivity is for a cell that keeps its shape, so it leaves out any part from a piezoelectric strain.", "The remaining notes are on the crystal's structure and ground state.", "The gap in r²SCAN is typically 20 to 30% too narrow, by our tests."], "caution": "Some of these results are doubtful; see the notes after them.", "structure": {"cell": {"a": 11.644, "b": 6.607, "c": 7.24, "beta": 120.56}, "sites": [["Ga", "4a", 0, 0.0718, 0], ["Ga", "4a", 0.1558, 0.4101, 0.482], ["Se", "4a", 0.2063, 0.0881, 0.6332], ["Se", "4a", 0.3614, 0.3937, 0.1094], ["S", "4a", 0.0328, 0.4127, 0.107]], "relaxed_in": "r²SCAN", "starting_structure": "a calculated one from the Open Quantum Materials Database"}, "values": {"static_permittivity": 10.2, "electronic_permittivity": 6.44, "ionic_permittivity": 3.81, "refractive_index": 2.54, "principal_refractive_indices": [2.495, 2.537, 2.581], "birefringence": 0.086, "reflectance_below_the_gap": 0.189, "electronic_polarisability_Å3_per_formula_unit": 18.5, "static_permittivity_tensor": [[9.39, 0, -1.24], [0, 9.37, 0], [-1.24, 0, 12.0]], "electronic_permittivity_tensor": [[6.24, 0, -0.08], [0, 6.44, 0], [-0.08, 0, 6.64]], "born_charges_e": [{"site": "Ga1", "mean": 2.65, "tensor": [[2.61, 0.53, 0.1], [-0.62, 2.54, 0.3], [-0.19, 0.17, 2.78]]}, {"site": "Ga2", "mean": 2.66, "tensor": [[2.59, 0.63, -0.4], [-0.57, 2.63, 0.17], [-0.03, 0.47, 2.74]]}, {"site": "Se1", "mean": -1.53, "tensor": [[-1.45, -0.58, -0.18], [-0.56, -2.01, 0.03], [-0.22, -0.14, -1.13]]}, {"site": "Se2", "mean": -1.66, "tensor": [[-2.16, 0.18, -0.09], [0.08, -0.79, 0.41], [0.05, 0.58, -2.02]]}, {"site": "S", "mean": -2.11, "tensor": [[-1.59, -0.65, 0.57], [-0.58, -2.37, -0.1], [0.4, -0.2, -2.37]]}], "infrared_active_frequencies_cm-1": [58, 66, 66, 77, 92, 98, 109, 111, 124, 131, 152, 172, 207, 214, 217, 224, 233, 247, 260, 273, 277, 278, 283, 303, 314, 317, 325], "permittivity_that_each_adds": [0.7, 0.21, 0.0, 0.1, 0.0, 0.03, 0.02, 0.02, 0.18, 0.17, 0.0, 0.02, 0.07, 0.0, 0.38, 0.33, 0.01, 0.17, 0.01, 0.01, 0.2, 0.24, 0.13, 0.31, 0.39, 0.1, 0.01], "other_optical_frequencies_cm-1": [], "highest_polar_longitudinal_frequency_cm-1": 349}, "ground_state": {"method": "r²SCAN", "program": "dft", "energy_above_hull_meV_per_atom": 15, "magnetic_order": "none"}, "notes_on_the_results": {"notes": ["The k-mesh may be coarse for the vibrations. It wasn't refined further, since a small error in their forces would change the static permittivity by under 4%.", "Of the 3.81 that the ions add to the mean permittivity, 0.70 comes from the vibration at 58 cm⁻¹ (kinetic energy 71% Se and 23% Ga), 0.39 from that at 314 cm⁻¹ (85% S and 14% Ga) and 0.38 from that at 217 cm⁻¹ (63% Se and 33% Ga). The polar vibrations' mean frequency, weighted by what each adds and taken over inverse squares, is 106 cm⁻¹.", "The lowest optical vibration's kinetic energy is 71% Se and 23% Ga, and the highest one's 77% S and 19% Ga.", "The remaining notes are on the crystal's structure and ground state.", "Another structure of this formula, one from OQMD in space group Cc too but with its atoms arranged differently, lies 11 meV per atom below the crystal."]}, "run_times": {"this_property": ["r²SCAN DFPT Γ-point phonons, permittivity and Born charges with their ground state (10 atoms, 4×4×4 k-mesh, 6×6×6 k-mesh for the density and further k-points of its own for the field's response): 4.8 min on 16 vCPUs (Intel Xeon)."]}}